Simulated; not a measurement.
{"formula": "ScFeB2", "space_group": "Pnma", "property": "magnetic ground state among collinear orders", "method": {"name": "r²SCAN", "program": "dft", "known_error": "On metals of V to Ni other than oxides and halides in our tests, it told rightly whether a magnet has a net moment or is an antiferromagnet in 82 of 96, made strong magnets' net moments 14% too large on average, and gave moments to 13 of 22 that have no magnetic order. Its competing phases and elements may have used any of our builds. Put on one zero, their energies agreed within 0.13 meV per atom in nine of ten, but about one magnetic run in fifty ended in another state."}, "notes": ["The moments are spins alone, and a site's is that within a sphere whose radius is about 0.4 of its atom's shortest bond.", "Moments that are too large can reverse the polarisation's sign, as they do in iron.", "r²SCAN puts the magnetic metals Cr, Fe and Co too low in energy beside many of their compounds, so one that has been made can seem unstable, most of all where that element is among its competing phases.", "In our tests r²SCAN made most magnetic metals' net moments too large, a few by over half. A weak moment can be several times too large, and even a large one may not be real."], "caution": "Some of these results are doubtful; see the notes after them.", "structure": {"cell": {"a": 5.519, "b": 5.003, "c": 5.898}, "sites": [["Sc", "4c", 0.0068, 0.25, 0.1622], ["Fe", "4c", 0.1803, 0.25, 0.6815], ["B", "8d", 0.1371, 0.5785, 0.4608]], "relaxed_in": "r²SCAN", "starting_structure": "a calculated one from the Alexandria database"}, "values": {"magnetic_order": "ferromagnetic", "kind_of_order_is_decided_in_this_method": true, "net_moment_μB_per_formula_unit": 1.06, "magnetisation_T": 0.3, "site_moments_μB": {"Sc": -0.12, "Fe": 1.3}, "spin_polarisation_at_fermi_level_percent": -37, "list_of_orders": [{"order": "parallel spins", "energy_meV_per_magnetic_atom": 0}, {"order": "spins opposed in none of the Fe–Fe pairs at 2.88 Å, all at 3.85 Å and none at 5.00 Å (1.7 μB on Fe)", "energy_meV_per_magnetic_atom": 28}, {"order": "spins opposed in none of the Fe–Fe pairs at 2.88 Å, half at 3.85 Å and none at 5.00 Å", "energy_meV_per_magnetic_atom": 36}, {"order": "spins opposed in none of the Fe–Fe pairs at 2.88 Å, 1/4 at 3.85 Å and half at 5.00 Å", "energy_meV_per_magnetic_atom": 36}, {"order": "spins opposed in all of the Fe–Fe pairs at 2.88 Å, all at 3.85 Å and none at 5.00 Å", "energy_meV_per_magnetic_atom": 45}]}, "ground_state": {"method": "r²SCAN", "program": "dft", "energy_above_hull_meV_per_atom": 89}, "notes_on_the_results": {"notes": ["By their coarse meshes of k-points, the list's energies can be several meV off.", "The polarisation is averaged over about 0.1 eV, and is negative since it favours the minority spin.", "This is the lowest state found from 20 collinear starts. The list's distances and energies, per Fe, are from rougher runs with fewer k-points, on the structure relaxed from parallel spins. With the two compared states relaxed and with the full k-points, the best other state lies 19.8 meV per Fe higher. The list leaves out further states, from +44 up."]}}